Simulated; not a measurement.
{"formula": "Na3CdIn3Cl8", "space_group": "R-3m", "property": "relaxed structure and formation energy", "method": {"name": "r²SCAN+rVV10", "program": "dft"}, "notes": ["A learned potential took the relaxation's first steps, and DFT finished it. No distortion of lower symmetry was looked for, except any that an order of spins or orbitals brings, so the crystal may be unstable against one.", "The hull is built from a list of measured and predicted phases of these elements, in the same method. Most of those were relaxed by a learned potential and then loosely by DFT, which in a few left the potential's cell as it was.", "A label such as Cl1 counts that element's sites, in the structure's order.", "The formation energy is relative to bcc Na, hcp Cd, fcc In and Cl₂ molecules.", "Our list of phases has no other structure of this formula, so none was compared.", "The gap of a halide in r²SCAN+rVV10 is typically 25 to 35% too narrow, by our tests."], "structure": {"cell": {"a": 7.965, "c": 22.285}, "sites": [["Na", "9d", 0.5, 0, 0.5], ["Cd", "3b", 0, 0, 0.5], ["In", "9e", 0.5, 0, 0], ["Cl", "6c", 0, 0, 0.236], ["Cl", "18h", 0.1586, 0.8414, 0.5671]], "relaxed_in": "r²SCAN+rVV10", "before_relaxation": {"source": "a calculated one from the Alexandria database", "space_group": "R-3m", "cell": {"a": 8.246, "c": 22.29}, "sites": [["Na", "9d", 0.5, 0, 0.5], ["Cd", "3b", 0, 0, 0.5], ["In", "9e", 0.5, 0, 0], ["Cl", "6c", 0, 0, 0.237], ["Cl", "18h", 0.1564, 0.8436, 0.5672]]}}, "values": {"formation_energy_eV_per_atom": -1.502, "energy_above_hull_meV_per_atom": 50, "cohesive_energy_eV_per_atom": 3.05, "band_gap_eV": 2.57, "gap_is_direct": false, "least_direct_gap_eV": 3.0, "density_g_per_cm3": 3.29, "volume_Å3_per_atom": 27.21, "magnetic_order": "none", "dimensions_of_bonding": 3, "is_polar": false, "nearest_neighbours_Å": {"Cd–Cl": 2.65, "Na–Cl": 2.77, "In–Cl": 3.16}, "neighbours": {"Na": "6 Cl (2 at 2.77 and 4 at 2.79 Å) [NaCl₆ octahedron, angles 83 to 97°]", "Cd": "6 Cl at 2.65 Å [CdCl₆ octahedron]", "In": "6 Cl at 3.16 Å [InCl₆ octahedron, angles 74 to 106°]", "Cl1": "3 Na at 2.77 Å and 3 In at 3.16 Å", "Cl2": "1 Cd at 2.65 Å, 2 Na at 2.79 Å and 2 In at 3.16 Å"}, "shortest_distances_of_other_pairs_Å": {"Na–Na": 3.98, "Na–Cd": 3.98, "In–In": 3.98}, "lowest_mixture_of_other_formulas": [{"formula": "NaCl", "space_group": "Fm-3m", "share_of_atoms": 0.4, "formation_energy_eV_per_atom": -2.147, "structure_is_from": "the Materials Project"}, {"formula": "CdInCl3", "space_group": "Pnma", "share_of_atoms": 0.333, "formation_energy_eV_per_atom": -1.271, "structure_is_by_analogy": true}, {"formula": "In7Cl9", "space_group": "Pa-3", "share_of_atoms": 0.237, "formation_energy_eV_per_atom": -1.137, "structure_is_from": "the Materials Project"}, {"formula": "In", "share_of_atoms": 0.03}], "energy_above_that_mixture_meV_per_atom": 50}, "notes_on_the_results": {"notes": ["Through its 6 Cl, Na shares edges with 4 Na, 2 Cd and 4 In, and corners with 6 In. Through its 6 Cl, Cd shares edges with 6 Na and 6 In. Through its 6 Cl, In shares edges with 4 Na, 2 Cd and 4 In, and corners with 6 Na.", "No moments survive from a start with parallel spins.", "The band gap is indirect, from the zone-boundary point k = (0, 0, 1.5) to Γ. The least direct gap lies at the zone-boundary point k = (0, 0, 1.5). Here k is in the reciprocal axes of the conventional cell."], "on_the_method": {"known_error": "On compounds with a large volume per atom in our tests, it missed measured formation enthalpies by 0.06 eV per atom and volumes by 1.7% on average. Its competing phases and elements may have used any of our builds. Put on one zero, their energies agreed within 0.13 meV per atom in nine of ten, but about one magnetic run in fifty ended in another state."}}, "run_times": {"relaxation_and_ground_state": ["The learned potential PET-MAD, first guess at the structure, which DFT may not use (15 atoms): 11 s on 4 vCPUs (AMD EPYC).", "r²SCAN+rVV10 single point (15 atoms, 25 k-points, spin-polarised): 15 s on 4 vCPUs (Intel Xeon).", "r²SCAN+rVV10 relaxation, 2 runs (15 atoms): 11 s (25 k-points, 6 steps) and 12 s (100 k-points, 2 steps) on 16 vCPUs (Intel Xeon).", "r²SCAN+rVV10 single point with band energies (15 atoms, 25 k-points, bands at 38 k-points): 11 s on 16 vCPUs (Intel Xeon).", "r²SCAN+rVV10 single point with band energies (15 atoms, 25 k-points, bands at 13 k-points): 16 s on 4 vCPUs (Intel Xeon).", "Together these used 12 vCPU-minutes."]}}